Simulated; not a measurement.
{"formula": "Fe2Ga2S5", "space_group": "P-3m1", "property": "magnetocrystalline anisotropy and orbital moments", "method": {"name": "r²SCAN with spin–orbit coupling, by second variation with a local stand-in for r²SCAN's exchange–correlation kernel in the spins' response", "program": "dft", "known_error": "On insulators with first-row d³ or high-spin d⁵ ions in our tests, it missed the measured anisotropy by up to 0.35 meV per magnetic atom."}, "notes": ["These values belong to the calculated collinear order, which may well not be the real one, and another order would have others.", "The finest k-mesh has 1,152 points, with 186 empty bands and a smearing of 0.1 eV.", "An element's sites are numbered as they come in the structure.", "The remaining notes are on the crystal's structure and ground state.", "r²SCAN's large moments can open a gap in a chalcogenide or pnictide of Fe, Co or Ni that is really a metal, as FeSe is, though a real gap may also be over twice as wide.", "r²SCAN+rVV10 can choose the wrong magnetic order, or give one to a crystal that really has none."], "caution": "Some of these results are doubtful; see the notes after them.", "structure": {"cell": {"a": 3.625, "c": 14.944}, "sites": [["Fe", "2d", "1/3", "2/3", 0.0948], ["Ga", "2d", "1/3", "2/3", 0.6747], ["S", "1a", 0, 0, 0], ["S", "2d", "1/3", "2/3", 0.3935], ["S", "2d", "1/3", "2/3", 0.822]], "relaxed_in": "r²SCAN+rVV10", "starting_structure": "a calculated one from the Materials Project"}, "values": {"anisotropy_constant_MJ_per_m3": null}, "ground_state": {"method": "r²SCAN+rVV10", "program": "dft", "energy_above_hull_meV_per_atom": 51, "magnetic_order": "antiferromagnetic", "kind_of_order_is_decided_in_this_method": false}, "notes_on_the_results": {"notes": ["None of the figures below is given as a value, since r²SCAN loses the gap that the crystal has in its ground state.", "Spin–orbit coupling is added to the collinear state by second variation. In r²SCAN the spin moments within atomic spheres are Fe ±3.37, S3 ±0.03 μB.", "The easiest direction comes out as [0.50 1 −0.30]. Spins along a cost 0.156 meV per magnetic atom more, and along [0.50 1 0.15], the hardest, 0.159. The barrier between the first two is K = 0.294 MJ/m³, to within about 0.032 from the k-points and their smearing. The order has less symmetry than the crystal, and this is for the domain whose spins are reversed by the shortest step along [110] and kept by that along a.", "Orbital moments within atomic spheres, in second variation, with the spins along [0.50 1 −0.30] and then along a, and positive where parallel to the atom's spin: Fe 0.067 and 0.058 μB.", "In the calculated order, spins are opposed in 1/3 of the Fe–Fe pairs at 3.52 Å and in 2/3 at 3.63 Å. The real crystal's pattern can be another.", "The remaining notes are on the crystal's structure and ground state.", "Another structure of this formula, one from the Materials Project in space group P6_3/mmc, lies 10 meV per atom below the crystal.", "The magnetic order is in doubt, since the runs that ranked the orders may have filled the orbitals differently.", "In its magnetic order, a distortion strains the crystal by up to 0.7% and shifts atoms by up to 0.04 Å, which is averaged out in the structure that is given."]}, "run_times": {"this_property": ["r²SCAN single point with force-theorem magnetic anisotropy, 3 runs (18 atoms, spin-polarised): from 53 s (60 k-points) to 7.3 min (144 k-points, 1,152-point k-mesh for the non-self-consistent bands) on 16 vCPUs (AMD EPYC), summing to 9.8 min.", "pymatgen, Ewald sums of magnetic dipoles: 1 s on 4 vCPUs (AMD EPYC).", "Together these used 2.6 vCPU-hours."]}}